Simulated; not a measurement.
{"material": "amorphous Y₅₅Al₃₈Hf₇ oxide", "family": "amorphous high-κ oxides", "design": {"base": "Y", "second": "Al", "second_percent": 38, "third": "Hf", "third_percent": 7, "fourth": null, "fourth_percent": 0, "nitrogen": 0}, "nominal_atomic_percent": {"Al": 14.99, "Hf": 2.76, "O": 60.55, "Y": 21.7}, "method": "The learned potential PET-MAD-S 1.6 cooled 6 melts of about 99 atoms (starting temperature 3600 to 4000 K) at 79 to 89 K/ps, with its pressure corrected to DFT's, to 45% of their starting temperature, and then to 300 K in a few ps. r²SCAN+rVV10 then relaxed each glass's atoms and volume at 0 K. Springs kept the hot anions from pairing. So fast a quench leaves more disorder than a real glass has, and the composition may really crystallise or unmix. VASP then calculated the cells in r²SCAN+rVV10 at one k-point, without spin. A cell counts as relaxed if no force is over 0.15 eV/Å. A learned potential proposes how the ions follow a strain or a field, and directions in which it slides are pinned. That can leave one cell's modulus a fifth too high. The moduli are Voigt's averages, an upper bound. Neighbours are counted within 1.32 times the cation's usual distance to its three nearest anions, and their means are over the cations. The mean bond length averages each kind of bond's median. The formation energy is from the elements' crystals and molecules, whose runs had their own cutoff and k-meshes, with no correction. The electrons' responses are plain r²SCAN's. The spectrum is of independent electrons on a finer mesh, with the empty bands raised by HSE06's shift. Tauc's line is fitted where α is 30,000 to 200,000 per cm, and no gap is given where it ends well below the cells' lowest transitions. The index is at 633 nm, from ε∞ in a finite field, with that spectrum's dispersion.", "check_against_measurements": {"summary": "Against measurements on dense films and bulk glasses of oxides and oxynitrides, this method's mean error, and its root-mean-square error in a change, were: density 1% low and 5% (45 cases); Young's modulus 18% low and 21% (29 cases); index 1% high and 3% (34 cases); dielectric constant κ 3% low and 37% (76 cases); Tauc gap 13% low and 23% (31 cases, and 1 with no value). Over amorphous materials of all sorts, they were 1% high and 2% for 50 bond lengths, and 1% high and 13% for 53 coordination numbers. No formation energy or thermal conductivity was compared.", "properties": {"density": {"bar": "met", "least_change_taken_as_resolved": "12%"}, "Young's modulus": {"bar": "missed, with an error in a change of 21% (23% among films), against a bar of 11% and 64% for predicting no change", "least_change_taken_as_resolved": "26%"}, "refractive index": {"bar": "missed, with an error in a change of 4.1% among films, against a bar of 3.5% and 19% for predicting no change", "least_change_taken_as_resolved": "7%"}, "dielectric constant κ": {"bar": "missed, with an error in a change of 37% (45% among films), against a bar of 15% and 90% for predicting no change", "least_change_taken_as_resolved": "57%"}, "Tauc gap": {"bar": "missed, with an error in a change of 23%, against a bar of 9% and 39% for predicting no change", "least_change_taken_as_resolved": "26%"}, "mean bond length": {"bar": "missed, with an error in a change of 2.7% among films, against a bar of 2% and 22% for predicting no change", "least_change_taken_as_resolved": "4%"}, "mean coordination number": {"bar": "missed, with an error in a change of 13% (15% among films), against a bar of 10% and 69% for predicting no change", "least_change_taken_as_resolved": "17%"}}}, "density_g_per_cm3": {"mean": 4.909, "standard_error": 0.046, "cells": 6}, "youngs_modulus_gpa": {"mean": 129.335, "standard_error": 4.737, "cells": 6}, "refractive_index": {"mean": 1.885, "standard_error": 0.001, "cells": 4}, "static_dielectric_constant": {"mean": 15.001, "standard_error": 0.744, "cells": 4}, "tauc_gap_ev": {"mean": 5.618, "standard_error": 0.047, "cells": 4}, "mean_coordination": {"mean": 5.643, "standard_error": 0.046, "cells": 6}, "mean_bond_length_angstrom": {"mean": 2.14, "standard_error": 0.005, "cells": 6}, "formation_energy_ev_per_atom": {"mean": -3.63, "standard_error": 0.007, "cells": 6}, "reuss_lower_bound_on_youngs_modulus_gpa": 123.582, "neighbours": {"Al": {"O": {"number": 4.292, "median_distance_angstrom": 1.778}}, "Hf": {"O": {"number": 6.118, "median_distance_angstrom": 2.091}}, "O": {"Al": {"number": 1.058, "median_distance_angstrom": 1.778}, "Hf": {"number": 0.288, "median_distance_angstrom": 2.091}, "Y": {"number": 2.327, "median_distance_angstrom": 2.311}}, "Y": {"O": {"number": 6.512, "median_distance_angstrom": 2.311}}}, "spectrum": {"note": "Near and below the gap it includes the defect states that so fast a quench leaves.", "photon_energy_ev": [4.6, 5.1, 5.6, 6.1, 6.6, 7.1, 7.6, 8.1, 8.6], "epsilon_2": [0.0, 0.0, 0.062, 0.198, 0.575, 1.348, 2.283, 3.171, 3.843]}, "notes_on_the_results": {"remarks": ["HSE06's highest filled and lowest empty levels at Γ, which may be a defect's, lie 5.37, 5.30, 5.26, 5.27 eV apart in the cells. It puts the six levels on each side of the gap 1.12 eV further apart, on average, than r²SCAN does.", "Tauc's line is fitted to the cells' mean r²SCAN spectrum of independent electrons, raised by that much, where α is 30,000 to 200,000 cm⁻¹. α first reaches 10,000 cm⁻¹ at 5.70 eV and 100,000 cm⁻¹ at 6.70 eV.", "The cells' own indices are 1.886, 1.888, 1.881, 1.885, and those cells' mean density is 4.848 g/cm³."]}, "run_times": ["melt and quench on the learned potential PET-MAD-S 1.6 (with VASP's single points, to correct its pressure), 6 runs (99 to 101 atoms): 6,534 to 8,631 s each on 4 vCPUs (AMD EPYC).", "r²SCAN+rVV10 relaxation in VASP, 6 runs (99 to 101 atoms): 526 to 882 s each on 16 vCPUs (AMD EPYC).", "r²SCAN response to a field in VASP, 4 runs (99 to 101 atoms): 889 to 2,184 s each on 16 vCPUs (AMD EPYC, Intel Xeon).", "r²SCAN+rVV10 force constants in VASP, 4 runs (99 to 101 atoms): 491 to 689 s each on 16 vCPUs (AMD EPYC, Intel Xeon).", "r²SCAN+rVV10 elastic constants in VASP, 6 runs (99 to 101 atoms): 767 to 2,277 s each on 16 vCPUs (AMD EPYC, Intel Xeon).", "HSE06 levels in VASP, 4 runs (99 to 101 atoms): 260 to 419 s each on 16 vCPUs (AMD EPYC, Intel Xeon).", "r²SCAN optical spectrum in VASP, 4 runs (99 to 101 atoms): 702 to 1,062 s each on 16 vCPUs (AMD EPYC, Intel Xeon)."]}